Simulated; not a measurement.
{"series": "Added O atoms in amorphous In–Ga–Zn oxide (In:Ga:Zn = 1:1:2)", "what_changes": "the site", "about": "These values are gathered from the members' own records, and the series may have further members that aren't given here. A pair of members is compared in the methods that have both. The methods disagree on it if two put it in opposite orders, each by more than any stated margin, and it's otherwise too close to tell if one is within that margin. Signs are counted likewise. A percentage is null where the mean size is within the margin. Agreement between methods doesn't show that they're right.", "quantities": [{"quantity": "the barrier of the lowest hop found at charge −2 (the spare oxide ion moves on), in eV"}, {"quantity": "the barrier of the lowest hop found at charge 0 (the O–O bond passes to another pair of O), in eV"}, {"quantity": "the level (0/−2) from the conduction edge, in eV", "methods_and_checks": ["Plane-wave PAW DFT in our DFT code, in periodic amorphous cells of about 72 metal atoms that a learned potential quenched and r²SCAN relaxed. r²SCAN found the structures, and the hybrids are single points there. DD-PBE0 has 1/ε∞ of exact exchange, and HISS is a double range-separated hybrid. Each site is an O that was chosen at random, apart from its cell's others. \"HSE06, relaxed\" is no single point, but has each structure converged again in HSE06. At each charge DFT relaxed starting structures about the site. Where a first round of those gave a form of the wanted sort, with an even number of electrons, a learned potential proposed more. The lowest form of that sort was taken, which needn't be the lowest in the cell. Where hops were searched, it then settled, step by step, into any lower minimum that it reaches with its charge kept, either over less than 0.2 eV or, if that minimum is no hop away, by a way no higher than its lowest hop. The film wasn't annealed about it. At −2 the added O is an oxide ion like the rest, and is taken to be the one that is left over when all O are matched to the perfect film's sites by the least movement. At 0 two O are bonded, as a peroxide. The first starts lay within about 3.5 Å of the chosen O, and were followed wherever they relaxed to. The charge −1, which has one hole within 4.2 Å of the added O, was searched from their forms. A single hole counts as trapped if two atoms have at least 0.45 of its spin in r²SCAN, by Hirshfeld's moments. r²SCAN tends to spread a hole, and to distort the film too little about it. It may find none where a hybrid would, and the hybrids' single points may bind one too weakly. That, or a missed form, would make the correlation energy U too low. So a hole was also relaxed in HSE06 directly, with the metals pushed back from one O near the defect, and the spin set there. It began from r²SCAN's lowest minimum, or from the form with no hole, and r²SCAN's starts may include its result. In \"HSE06, relaxed\", levels and comparisons between sites take the lower of the two forms, unless that hole went over 4.2 Å away. Where it's over 0.1 eV the lower, those comparisons leave out the other methods' values that involve this charge, as a film's means always do. They leave out those values in every method where HSE06's hole didn't stay at the defect, and r²SCAN's lies over 0.2 eV above one that spread or went elsewhere. A formation energy has the Fermi level at the same method's conduction edge, counts O from ½O₂ at rest, and has Kumagai and Oba's correction for a charge's images. A level (q/q′) is the Fermi level at which those charges' lowest forms tie. Unless they say otherwise, levels are counted from the same method's conduction edge in the perfect cell, with its atoms at rest, so a positive one is in the band. The valence edge is that cell's highest filled level, and a level under it means that the holes would rather be in the band. Two charges' forms may lie at different places, and what is calculated from both then includes the energy of that move. A site that has no such form, as one that traps nothing, has no value. At 30 sites of ten such defects in three compositions, r²SCAN's search was repeated with up to twice the starts and other random shakes. Of their 55 forms, 51 kept their energy within 0.05 eV. The other four differed by 0.3 to 0.5 eV (20 to 35% of r²SCAN's mean gap), two each way, so a search can miss a lower form. In cells four times as large, relaxed again in r²SCAN at the lower cutoff and with no new search, 55 formation energies moved by 0.13 eV, and 39 levels by 0.12 (root mean squares; both about 9% of that gap). Those of charged added O, of two holes and of two trapped electrons moved by up to 0.5. At the same structures, 16 r²SCAN levels differed in VASP by 0.04 eV, and 47 formation energies by 0.08 (root mean squares; 3 and 6% of that gap). From each method's conduction edge, 27 two-electron levels of added O, and of N, F or Cl in an O's place, lay on average 0.60 eV higher in r²SCAN than in the RPA with G₀W₀'s edge, and 0.42 higher in HSE06 (20 and 14% of G₀W₀'s gap). DD-PBE0's and HISS's differed from the RPA's by 2 and 4% of it (root mean squares). No energy or level of this defect in an amorphous film was compared with a measurement, so those and their trends with composition are unchecked. We found no sound measured energy of a peroxide of In, Ga or Zn. In crystals, the enthalpies of making Li₂O₂, SrO₂ and BaO₂ from their metals' oxides and O₂ were compared with measured ones, at 298 K and with r²SCAN's harmonic modes. HSE06's were too high by 0.29 eV for each added O (a root mean square; 49% of their size), which misses our bar of 0.2 eV, DD-PBE0's by 49%, HISS's by 41% and r²SCAN's by 27%. HSE06's changes between metals were off by 17% of the measured changes, within our bar of 50%. HSE06's gap of amorphous InGaZnO₄ is 21% under measured ones, and DD-PBE0's and HISS's are 8 to 9% over."], "members": [{"member": "cell 1, site 132", "note": "Its charges' forms lie 5.3 Å apart.", "r²SCAN": -0.57, "HSE06": -0.8, "DD-PBE0": -1.23, "HSE06, relaxed": -0.82}, {"member": "cell 1, site 73", "note": "Its charges' forms lie 3.3 Å apart.", "r²SCAN": -0.78, "HSE06": -0.92, "DD-PBE0": -1.32, "HSE06, relaxed": -0.95}, {"member": "cell 2, site 115", "note": "Its charges' forms lie 2.1 Å apart. A form of it settled lower while its hops were searched.", "r²SCAN": -0.89, "DD-PBE0": -1.53, "HSE06, relaxed": -1.12}, {"member": "cell 2, site 126", "note": "Its charges' forms lie 6.0 Å apart.", "r²SCAN": -1.0, "HSE06": -1.2, "DD-PBE0": -1.63, "HSE06, relaxed": -1.22}, {"member": "cell 3, site 109", "r²SCAN": -0.66, "HSE06": -0.87, "DD-PBE0": -1.3, "HSE06, relaxed": -0.89}, {"member": "cell 3, site 120", "note": "Its charges' forms lie 4.4 Å apart.", "r²SCAN": -0.62, "HSE06": -0.88, "DD-PBE0": -1.33, "HSE06, relaxed": -0.91}, {"member": "cell 4, site 107", "note": "Its charges' forms lie 5.5 Å apart.", "r²SCAN": -0.75, "HSE06": -0.94, "DD-PBE0": -1.37, "HSE06, relaxed": -0.97}, {"member": "cell 4, site 136", "note": "Its defect led to a lower form of the cell. Its charges' forms lie 2.1 Å apart.", "r²SCAN": -1.31, "HSE06": -1.55, "DD-PBE0": -1.99, "HSE06, relaxed": -1.57}, {"member": "cell 5, site 159", "note": "Its charges' forms lie 3.3 Å apart.", "r²SCAN": -0.59, "HSE06": -0.78, "DD-PBE0": -1.21}, {"member": "cell 5, site 81", "note": "Its charges' forms lie 5.6 Å apart. A form of it settled lower while its hops were searched.", "r²SCAN": -0.61, "HSE06": -0.81, "DD-PBE0": -1.24, "HSE06, relaxed": -0.82}, {"member": "cell 6, site 116", "note": "Its charges' forms lie 5.7 Å apart.", "r²SCAN": -0.77, "HSE06": -0.93, "DD-PBE0": -1.36, "HSE06, relaxed": -0.96}, {"member": "cell 6, site 156", "note": "Its charges' forms lie 4.6 Å apart. A form of it settled lower while its hops were searched.", "r²SCAN": -0.84, "HSE06": -1.0, "DD-PBE0": -1.4, "HSE06, relaxed": -1.02}, {"member": "cell 7, site 108", "note": "Its defect led to a lower form of the cell. Its charges' forms lie 6.0 Å apart.", "r²SCAN": -1.22, "HSE06": -1.39, "DD-PBE0": -1.81, "HSE06, relaxed": -1.41}, {"member": "cell 7, site 139", "note": "Its charges' forms lie 6.3 Å apart. A form of it settled lower while its hops were searched.", "HSE06": -1.26, "DD-PBE0": -1.67, "HSE06, relaxed": -1.28}, {"member": "cell 8, site 133", "note": "Its charges' forms lie 3.2 Å apart.", "r²SCAN": -1.14, "HSE06": -1.33, "DD-PBE0": -1.75, "HSE06, relaxed": -1.36}, {"member": "cell 8, site 79", "note": "Its charges' forms lie 3.2 Å apart. A form of it settled lower while its hops were searched.", "r²SCAN": -1.16, "HSE06": -1.37, "DD-PBE0": -1.79, "HSE06, relaxed": -1.39}]}, {"quantity": "the level (0/−1) from the conduction edge, in eV", "methods_and_checks": ["Plane-wave PAW DFT in our DFT code, in periodic amorphous cells of about 72 metal atoms that a learned potential quenched and r²SCAN relaxed. r²SCAN found the structures, and the hybrids are single points there. DD-PBE0 has 1/ε∞ of exact exchange, and HISS is a double range-separated hybrid. Each site is an O that was chosen at random, apart from its cell's others. \"HSE06, relaxed\" is no single point, but has each structure converged again in HSE06. At each charge DFT relaxed starting structures about the site. Where a first round of those gave a form of the wanted sort, with an even number of electrons, a learned potential proposed more. The lowest form of that sort was taken, which needn't be the lowest in the cell. Where hops were searched, it then settled, step by step, into any lower minimum that it reaches with its charge kept, either over less than 0.2 eV or, if that minimum is no hop away, by a way no higher than its lowest hop. The film wasn't annealed about it. At −2 the added O is an oxide ion like the rest, and is taken to be the one that is left over when all O are matched to the perfect film's sites by the least movement. At 0 two O are bonded, as a peroxide. The first starts lay within about 3.5 Å of the chosen O, and were followed wherever they relaxed to. The charge −1, which has one hole within 4.2 Å of the added O, was searched from their forms. A single hole counts as trapped if two atoms have at least 0.45 of its spin in r²SCAN, by Hirshfeld's moments. r²SCAN tends to spread a hole, and to distort the film too little about it. It may find none where a hybrid would, and the hybrids' single points may bind one too weakly. That, or a missed form, would make the correlation energy U too low. So a hole was also relaxed in HSE06 directly, with the metals pushed back from one O near the defect, and the spin set there. It began from r²SCAN's lowest minimum, or from the form with no hole, and r²SCAN's starts may include its result. In \"HSE06, relaxed\", levels and comparisons between sites take the lower of the two forms, unless that hole went over 4.2 Å away. Where it's over 0.1 eV the lower, those comparisons leave out the other methods' values that involve this charge, as a film's means always do. They leave out those values in every method where HSE06's hole didn't stay at the defect, and r²SCAN's lies over 0.2 eV above one that spread or went elsewhere. A formation energy has the Fermi level at the same method's conduction edge, counts O from ½O₂ at rest, and has Kumagai and Oba's correction for a charge's images. A level (q/q′) is the Fermi level at which those charges' lowest forms tie. Unless they say otherwise, levels are counted from the same method's conduction edge in the perfect cell, with its atoms at rest, so a positive one is in the band. The valence edge is that cell's highest filled level, and a level under it means that the holes would rather be in the band. Two charges' forms may lie at different places, and what is calculated from both then includes the energy of that move. A site that has no such form, as one that traps nothing, has no value. At 30 sites of ten such defects in three compositions, r²SCAN's search was repeated with up to twice the starts and other random shakes. Of their 55 forms, 51 kept their energy within 0.05 eV. The other four differed by 0.3 to 0.5 eV (20 to 35% of r²SCAN's mean gap), two each way, so a search can miss a lower form. In cells four times as large, relaxed again in r²SCAN at the lower cutoff and with no new search, 55 formation energies moved by 0.13 eV, and 39 levels by 0.12 (root mean squares; both about 9% of that gap). Those of charged added O, of two holes and of two trapped electrons moved by up to 0.5. At the same structures, 16 r²SCAN levels differed in VASP by 0.04 eV, and 47 formation energies by 0.08 (root mean squares; 3 and 6% of that gap). From each method's conduction edge, 27 two-electron levels of added O, and of N, F or Cl in an O's place, lay on average 0.60 eV higher in r²SCAN than in the RPA with G₀W₀'s edge, and 0.42 higher in HSE06 (20 and 14% of G₀W₀'s gap). DD-PBE0's and HISS's differed from the RPA's by 2 and 4% of it (root mean squares). No energy or level of this defect in an amorphous film was compared with a measurement, so those and their trends with composition are unchecked. We found no sound measured energy of a peroxide of In, Ga or Zn. In crystals, the enthalpies of making Li₂O₂, SrO₂ and BaO₂ from their metals' oxides and O₂ were compared with measured ones, at 298 K and with r²SCAN's harmonic modes. HSE06's were too high by 0.29 eV for each added O (a root mean square; 49% of their size), which misses our bar of 0.2 eV, DD-PBE0's by 49%, HISS's by 41% and r²SCAN's by 27%. HSE06's changes between metals were off by 17% of the measured changes, within our bar of 50%. HSE06's gap of amorphous InGaZnO₄ is 21% under measured ones, and DD-PBE0's and HISS's are 8 to 9% over."], "members": [{"member": "cell 1, site 132", "note": "Its charges' forms lie 5.3 Å apart.", "HSE06, relaxed": -0.16}, {"member": "cell 1, site 73", "note": "Its charges' forms lie 3.3 Å apart.", "r²SCAN": -0.68, "HSE06": -0.6, "DD-PBE0": -0.98, "HSE06, relaxed": -0.66}, {"member": "cell 2, site 115", "r²SCAN": -0.95, "HSE06": -0.69, "DD-PBE0": -1.06, "HSE06, relaxed": -0.87}, {"member": "cell 2, site 126", "note": "Its charges' forms lie 6.7 Å apart.", "r²SCAN": -1.16, "HSE06": -0.91, "DD-PBE0": -1.27}, {"member": "cell 3, site 109", "r²SCAN": -0.5, "HSE06": -0.48, "DD-PBE0": -0.88, "HSE06, relaxed": -0.5}, {"member": "cell 3, site 120", "note": "Its charges' forms lie 4.4 Å apart.", "HSE06": -0.6, "DD-PBE0": -1.04, "HSE06, relaxed": -0.63}, {"member": "cell 4, site 107", "note": "Its charges' forms lie 5.5 Å apart.", "HSE06, relaxed": -0.37}, {"member": "cell 4, site 136", "note": "Its defect led to a lower form of the cell. Its charges' forms lie 2.3 Å apart.", "HSE06, relaxed": -1.26}, {"member": "cell 5, site 159", "r²SCAN": -0.03, "HSE06": 0.1, "DD-PBE0": -0.28, "HSE06, relaxed": 0.02}, {"member": "cell 5, site 81", "note": "Its charges' forms lie 5.8 Å apart. A form of it settled lower while its hops were searched.", "r²SCAN": -0.38, "HSE06": -0.3, "DD-PBE0": -0.71, "HSE06, relaxed": -0.33}, {"member": "cell 6, site 116", "note": "Its charges' forms lie 5.7 Å apart.", "r²SCAN": -0.73, "HSE06": -0.69, "DD-PBE0": -1.12, "HSE06, relaxed": -0.72}, {"member": "cell 6, site 156", "note": "Its charges' forms lie 4.8 Å apart.", "r²SCAN": -0.44, "HSE06": -0.32, "DD-PBE0": -0.71, "HSE06, relaxed": -0.36}, {"member": "cell 7, site 108", "note": "Its defect led to a lower form of the cell. Its charges' forms lie 6.0 Å apart.", "HSE06, relaxed": -1.04}, {"member": "cell 7, site 139", "r²SCAN": -0.73, "HSE06": -0.75, "DD-PBE0": -1.18, "HSE06, relaxed": -0.78}, {"member": "cell 8, site 133", "note": "Its charges' forms lie 3.2 Å apart.", "r²SCAN": -1.43, "DD-PBE0": -1.42, "HSE06, relaxed": -1.13}, {"member": "cell 8, site 79", "note": "Its charges' forms lie 3.2 Å apart. A form of it settled lower while its hops were searched.", "r²SCAN": -1.48, "HSE06": -1.16, "DD-PBE0": -1.5, "HSE06, relaxed": -1.19}]}, {"quantity": "the level (−1/−2) from the conduction edge, in eV", "methods_and_checks": ["Plane-wave PAW DFT in our DFT code, in periodic amorphous cells of about 72 metal atoms that a learned potential quenched and r²SCAN relaxed. r²SCAN found the structures, and the hybrids are single points there. DD-PBE0 has 1/ε∞ of exact exchange, and HISS is a double range-separated hybrid. Each site is an O that was chosen at random, apart from its cell's others. \"HSE06, relaxed\" is no single point, but has each structure converged again in HSE06. At each charge DFT relaxed starting structures about the site. Where a first round of those gave a form of the wanted sort, with an even number of electrons, a learned potential proposed more. The lowest form of that sort was taken, which needn't be the lowest in the cell. Where hops were searched, it then settled, step by step, into any lower minimum that it reaches with its charge kept, either over less than 0.2 eV or, if that minimum is no hop away, by a way no higher than its lowest hop. The film wasn't annealed about it. At −2 the added O is an oxide ion like the rest, and is taken to be the one that is left over when all O are matched to the perfect film's sites by the least movement. At 0 two O are bonded, as a peroxide. The first starts lay within about 3.5 Å of the chosen O, and were followed wherever they relaxed to. The charge −1, which has one hole within 4.2 Å of the added O, was searched from their forms. A single hole counts as trapped if two atoms have at least 0.45 of its spin in r²SCAN, by Hirshfeld's moments. r²SCAN tends to spread a hole, and to distort the film too little about it. It may find none where a hybrid would, and the hybrids' single points may bind one too weakly. That, or a missed form, would make the correlation energy U too low. So a hole was also relaxed in HSE06 directly, with the metals pushed back from one O near the defect, and the spin set there. It began from r²SCAN's lowest minimum, or from the form with no hole, and r²SCAN's starts may include its result. In \"HSE06, relaxed\", levels and comparisons between sites take the lower of the two forms, unless that hole went over 4.2 Å away. Where it's over 0.1 eV the lower, those comparisons leave out the other methods' values that involve this charge, as a film's means always do. They leave out those values in every method where HSE06's hole didn't stay at the defect, and r²SCAN's lies over 0.2 eV above one that spread or went elsewhere. A formation energy has the Fermi level at the same method's conduction edge, counts O from ½O₂ at rest, and has Kumagai and Oba's correction for a charge's images. A level (q/q′) is the Fermi level at which those charges' lowest forms tie. Unless they say otherwise, levels are counted from the same method's conduction edge in the perfect cell, with its atoms at rest, so a positive one is in the band. The valence edge is that cell's highest filled level, and a level under it means that the holes would rather be in the band. Two charges' forms may lie at different places, and what is calculated from both then includes the energy of that move. A site that has no such form, as one that traps nothing, has no value. At 30 sites of ten such defects in three compositions, r²SCAN's search was repeated with up to twice the starts and other random shakes. Of their 55 forms, 51 kept their energy within 0.05 eV. The other four differed by 0.3 to 0.5 eV (20 to 35% of r²SCAN's mean gap), two each way, so a search can miss a lower form. In cells four times as large, relaxed again in r²SCAN at the lower cutoff and with no new search, 55 formation energies moved by 0.13 eV, and 39 levels by 0.12 (root mean squares; both about 9% of that gap). Those of charged added O, of two holes and of two trapped electrons moved by up to 0.5. At the same structures, 16 r²SCAN levels differed in VASP by 0.04 eV, and 47 formation energies by 0.08 (root mean squares; 3 and 6% of that gap). From each method's conduction edge, 27 two-electron levels of added O, and of N, F or Cl in an O's place, lay on average 0.60 eV higher in r²SCAN than in the RPA with G₀W₀'s edge, and 0.42 higher in HSE06 (20 and 14% of G₀W₀'s gap). DD-PBE0's and HISS's differed from the RPA's by 2 and 4% of it (root mean squares). No energy or level of this defect in an amorphous film was compared with a measurement, so those and their trends with composition are unchecked. We found no sound measured energy of a peroxide of In, Ga or Zn. In crystals, the enthalpies of making Li₂O₂, SrO₂ and BaO₂ from their metals' oxides and O₂ were compared with measured ones, at 298 K and with r²SCAN's harmonic modes. HSE06's were too high by 0.29 eV for each added O (a root mean square; 49% of their size), which misses our bar of 0.2 eV, DD-PBE0's by 49%, HISS's by 41% and r²SCAN's by 27%. HSE06's changes between metals were off by 17% of the measured changes, within our bar of 50%. HSE06's gap of amorphous InGaZnO₄ is 21% under measured ones, and DD-PBE0's and HISS's are 8 to 9% over."], "members": [{"member": "cell 1, site 132", "HSE06, relaxed": -1.49}, {"member": "cell 1, site 73", "r²SCAN": -0.88, "HSE06": -1.24, "DD-PBE0": -1.67, "HSE06, relaxed": -1.25}, {"member": "cell 2, site 115", "note": "A form of it settled lower while its hops were searched.", "r²SCAN": -0.84, "HSE06": -1.5, "DD-PBE0": -1.99, "HSE06, relaxed": -1.37}, {"member": "cell 2, site 126", "r²SCAN": -0.84, "HSE06": -1.48, "DD-PBE0": -1.98, "HSE06, relaxed": -1.37}, {"member": "cell 3, site 109", "note": "Its charges' forms lie 2.7 Å apart.", "r²SCAN": -0.82, "HSE06": -1.26, "DD-PBE0": -1.71, "HSE06, relaxed": -1.28}, {"member": "cell 3, site 120", "r²SCAN": -0.73, "HSE06": -1.17, "DD-PBE0": -1.61, "HSE06, relaxed": -1.2}, {"member": "cell 4, site 107", "HSE06, relaxed": -1.56}, {"member": "cell 4, site 136", "note": "Its defect led to a lower form of the cell.", "HSE06, relaxed": -1.88}, {"member": "cell 5, site 159", "note": "Its charges' forms lie 3.5 Å apart.", "r²SCAN": -1.15, "HSE06": -1.66, "DD-PBE0": -2.13}, {"member": "cell 5, site 81", "r²SCAN": -0.85, "HSE06": -1.32, "DD-PBE0": -1.77, "HSE06, relaxed": -1.32}, {"member": "cell 6, site 116", "r²SCAN": -0.81, "HSE06": -1.18, "DD-PBE0": -1.6, "HSE06, relaxed": -1.2}, {"member": "cell 6, site 156", "note": "A form of it settled lower while its hops were searched.", "r²SCAN": -1.24, "HSE06": -1.67, "DD-PBE0": -2.09, "HSE06, relaxed": -1.68}, {"member": "cell 7, site 108", "note": "Its defect led to a lower form of the cell.", "HSE06, relaxed": -1.78}, {"member": "cell 7, site 139", "note": "Its charges' forms lie 7.1 Å apart. A form of it settled lower while its hops were searched.", "r²SCAN": -1.41, "HSE06": -1.76, "DD-PBE0": -2.16, "HSE06, relaxed": -1.78}, {"member": "cell 8, site 133", "r²SCAN": -0.84, "HSE06": -1.58, "DD-PBE0": -2.08, "HSE06, relaxed": -1.6}, {"member": "cell 8, site 79", "r²SCAN": -0.84, "HSE06": -1.58, "DD-PBE0": -2.08, "HSE06, relaxed": -1.59}], "agreement": {"margin": 0.05, "all methods": {"on_each_member's_sign": {"agree": 12, "disagree": 0}, "on_each_pair's_order": {"agree": 23, "disagree": 13, "too_close_to_tell": 30}}, "r²SCAN against HSE06, relaxed": {"on_each_member's_sign": {"agree": 11, "disagree": 0}, "on_each_pair's_order": {"agree": 25, "disagree": 0, "too_close_to_tell": 30}, "mean_difference": 0.504, "mean_absolute_difference_as_percent_of_the_mean_size": 35.4, "mean_absolute_difference_in_changes_between_members_as_percent_of_their_mean_size": 62.4}, "HSE06 against HSE06, relaxed": {"on_each_member's_sign": {"agree": 11, "disagree": 0}, "on_each_pair's_order": {"agree": 46, "disagree": 0, "too_close_to_tell": 9}, "mean_difference": -0.00909, "mean_absolute_difference_as_percent_of_the_mean_size": 2.4, "mean_absolute_difference_in_changes_between_members_as_percent_of_their_mean_size": 21.6}, "DD-PBE0 against HSE06, relaxed": {"on_each_member's_sign": {"agree": 11, "disagree": 0}, "on_each_pair's_order": {"agree": 44, "disagree": 0, "too_close_to_tell": 11}, "mean_difference": -0.464, "mean_absolute_difference_as_percent_of_the_mean_size": 32.6, "mean_absolute_difference_in_changes_between_members_as_percent_of_their_mean_size": 37.5}}}, {"quantity": "the level (0/−2) over the valence edge, in eV", "methods_and_checks": ["Plane-wave PAW DFT in our DFT code, in periodic amorphous cells of about 72 metal atoms that a learned potential quenched and r²SCAN relaxed. r²SCAN found the structures, and the hybrids are single points there. DD-PBE0 has 1/ε∞ of exact exchange, and HISS is a double range-separated hybrid. Each site is an O that was chosen at random, apart from its cell's others. \"HSE06, relaxed\" is no single point, but has each structure converged again in HSE06. At each charge DFT relaxed starting structures about the site. Where a first round of those gave a form of the wanted sort, with an even number of electrons, a learned potential proposed more. The lowest form of that sort was taken, which needn't be the lowest in the cell. Where hops were searched, it then settled, step by step, into any lower minimum that it reaches with its charge kept, either over less than 0.2 eV or, if that minimum is no hop away, by a way no higher than its lowest hop. The film wasn't annealed about it. At −2 the added O is an oxide ion like the rest, and is taken to be the one that is left over when all O are matched to the perfect film's sites by the least movement. At 0 two O are bonded, as a peroxide. The first starts lay within about 3.5 Å of the chosen O, and were followed wherever they relaxed to. The charge −1, which has one hole within 4.2 Å of the added O, was searched from their forms. A single hole counts as trapped if two atoms have at least 0.45 of its spin in r²SCAN, by Hirshfeld's moments. r²SCAN tends to spread a hole, and to distort the film too little about it. It may find none where a hybrid would, and the hybrids' single points may bind one too weakly. That, or a missed form, would make the correlation energy U too low. So a hole was also relaxed in HSE06 directly, with the metals pushed back from one O near the defect, and the spin set there. It began from r²SCAN's lowest minimum, or from the form with no hole, and r²SCAN's starts may include its result. In \"HSE06, relaxed\", levels and comparisons between sites take the lower of the two forms, unless that hole went over 4.2 Å away. Where it's over 0.1 eV the lower, those comparisons leave out the other methods' values that involve this charge, as a film's means always do. They leave out those values in every method where HSE06's hole didn't stay at the defect, and r²SCAN's lies over 0.2 eV above one that spread or went elsewhere. A formation energy has the Fermi level at the same method's conduction edge, counts O from ½O₂ at rest, and has Kumagai and Oba's correction for a charge's images. A level (q/q′) is the Fermi level at which those charges' lowest forms tie. Unless they say otherwise, levels are counted from the same method's conduction edge in the perfect cell, with its atoms at rest, so a positive one is in the band. The valence edge is that cell's highest filled level, and a level under it means that the holes would rather be in the band. Two charges' forms may lie at different places, and what is calculated from both then includes the energy of that move. A site that has no such form, as one that traps nothing, has no value. At 30 sites of ten such defects in three compositions, r²SCAN's search was repeated with up to twice the starts and other random shakes. Of their 55 forms, 51 kept their energy within 0.05 eV. The other four differed by 0.3 to 0.5 eV (20 to 35% of r²SCAN's mean gap), two each way, so a search can miss a lower form. In cells four times as large, relaxed again in r²SCAN at the lower cutoff and with no new search, 55 formation energies moved by 0.13 eV, and 39 levels by 0.12 (root mean squares; both about 9% of that gap). Those of charged added O, of two holes and of two trapped electrons moved by up to 0.5. At the same structures, 16 r²SCAN levels differed in VASP by 0.04 eV, and 47 formation energies by 0.08 (root mean squares; 3 and 6% of that gap). From each method's conduction edge, 27 two-electron levels of added O, and of N, F or Cl in an O's place, lay on average 0.60 eV higher in r²SCAN than in the RPA with G₀W₀'s edge, and 0.42 higher in HSE06 (20 and 14% of G₀W₀'s gap). DD-PBE0's and HISS's differed from the RPA's by 2 and 4% of it (root mean squares). No energy or level of this defect in an amorphous film was compared with a measurement, so those and their trends with composition are unchecked. We found no sound measured energy of a peroxide of In, Ga or Zn. In crystals, the enthalpies of making Li₂O₂, SrO₂ and BaO₂ from their metals' oxides and O₂ were compared with measured ones, at 298 K and with r²SCAN's harmonic modes. HSE06's were too high by 0.29 eV for each added O (a root mean square; 49% of their size), which misses our bar of 0.2 eV, DD-PBE0's by 49%, HISS's by 41% and r²SCAN's by 27%. HSE06's changes between metals were off by 17% of the measured changes, within our bar of 50%. HSE06's gap of amorphous InGaZnO₄ is 21% under measured ones, and DD-PBE0's and HISS's are 8 to 9% over."], "members": [{"member": "cell 1, site 132", "note": "Its charges' forms lie 5.3 Å apart.", "r²SCAN": 0.78, "HSE06": 1.71, "DD-PBE0": 2.27, "HSE06, relaxed": 1.74}, {"member": "cell 1, site 73", "note": "Its charges' forms lie 3.3 Å apart.", "r²SCAN": 0.57, "HSE06": 1.59, "DD-PBE0": 2.18, "HSE06, relaxed": 1.61}, {"member": "cell 2, site 115", "note": "Its charges' forms lie 2.1 Å apart. A form of it settled lower while its hops were searched.", "r²SCAN": 0.46, "HSE06": 1.37, "DD-PBE0": 1.92, "HSE06, relaxed": 1.38}, {"member": "cell 2, site 126", "note": "Its charges' forms lie 6.0 Å apart.", "r²SCAN": 0.36, "HSE06": 1.27, "DD-PBE0": 1.83, "HSE06, relaxed": 1.28}, {"member": "cell 3, site 109", "r²SCAN": 0.62, "HSE06": 1.53, "DD-PBE0": 2.09, "HSE06, relaxed": 1.56}, {"member": "cell 3, site 120", "note": "Its charges' forms lie 4.4 Å apart.", "r²SCAN": 0.66, "HSE06": 1.51, "DD-PBE0": 2.06, "HSE06, relaxed": 1.54}, {"member": "cell 4, site 107", "note": "Its charges' forms lie 5.5 Å apart.", "r²SCAN": 0.58, "HSE06": 1.54, "DD-PBE0": 2.1, "HSE06, relaxed": 1.59}, {"member": "cell 4, site 136", "note": "Its defect led to a lower form of the cell. Its charges' forms lie 2.1 Å apart.", "r²SCAN": 0.01, "HSE06": 0.9, "DD-PBE0": 1.44, "HSE06, relaxed": 0.95}, {"member": "cell 5, site 159", "note": "Its charges' forms lie 3.3 Å apart.", "r²SCAN": 0.83, "HSE06": 1.78, "DD-PBE0": 2.34}, {"member": "cell 5, site 81", "note": "Its charges' forms lie 5.6 Å apart. A form of it settled lower while its hops were searched.", "r²SCAN": 0.81, "HSE06": 1.75, "DD-PBE0": 2.31, "HSE06, relaxed": 1.77}, {"member": "cell 6, site 116", "note": "Its charges' forms lie 5.7 Å apart.", "r²SCAN": 0.6, "HSE06": 1.58, "DD-PBE0": 2.14, "HSE06, relaxed": 1.59}, {"member": "cell 6, site 156", "note": "Its charges' forms lie 4.6 Å apart. A form of it settled lower while its hops were searched.", "r²SCAN": 0.53, "HSE06": 1.51, "DD-PBE0": 2.1, "HSE06, relaxed": 1.53}, {"member": "cell 7, site 108", "note": "Its defect led to a lower form of the cell. Its charges' forms lie 6.0 Å apart.", "r²SCAN": -0.05, "HSE06": 0.91, "DD-PBE0": 1.5, "HSE06, relaxed": 0.95}, {"member": "cell 7, site 139", "note": "Its charges' forms lie 6.3 Å apart. A form of it settled lower while its hops were searched.", "r²SCAN": 0.33, "HSE06": 1.32, "DD-PBE0": 1.9, "HSE06, relaxed": 1.36}, {"member": "cell 8, site 133", "note": "Its charges' forms lie 3.2 Å apart.", "r²SCAN": 0.18, "HSE06": 1.1, "DD-PBE0": 1.66, "HSE06, relaxed": 1.1}, {"member": "cell 8, site 79", "note": "Its charges' forms lie 3.2 Å apart. A form of it settled lower while its hops were searched.", "r²SCAN": 0.16, "HSE06": 1.06, "DD-PBE0": 1.62}]}, {"quantity": "the level (0/−1) over the valence edge, in eV", "methods_and_checks": ["Plane-wave PAW DFT in our DFT code, in periodic amorphous cells of about 72 metal atoms that a learned potential quenched and r²SCAN relaxed. r²SCAN found the structures, and the hybrids are single points there. DD-PBE0 has 1/ε∞ of exact exchange, and HISS is a double range-separated hybrid. Each site is an O that was chosen at random, apart from its cell's others. \"HSE06, relaxed\" is no single point, but has each structure converged again in HSE06. At each charge DFT relaxed starting structures about the site. Where a first round of those gave a form of the wanted sort, with an even number of electrons, a learned potential proposed more. The lowest form of that sort was taken, which needn't be the lowest in the cell. Where hops were searched, it then settled, step by step, into any lower minimum that it reaches with its charge kept, either over less than 0.2 eV or, if that minimum is no hop away, by a way no higher than its lowest hop. The film wasn't annealed about it. At −2 the added O is an oxide ion like the rest, and is taken to be the one that is left over when all O are matched to the perfect film's sites by the least movement. At 0 two O are bonded, as a peroxide. The first starts lay within about 3.5 Å of the chosen O, and were followed wherever they relaxed to. The charge −1, which has one hole within 4.2 Å of the added O, was searched from their forms. A single hole counts as trapped if two atoms have at least 0.45 of its spin in r²SCAN, by Hirshfeld's moments. r²SCAN tends to spread a hole, and to distort the film too little about it. It may find none where a hybrid would, and the hybrids' single points may bind one too weakly. That, or a missed form, would make the correlation energy U too low. So a hole was also relaxed in HSE06 directly, with the metals pushed back from one O near the defect, and the spin set there. It began from r²SCAN's lowest minimum, or from the form with no hole, and r²SCAN's starts may include its result. In \"HSE06, relaxed\", levels and comparisons between sites take the lower of the two forms, unless that hole went over 4.2 Å away. Where it's over 0.1 eV the lower, those comparisons leave out the other methods' values that involve this charge, as a film's means always do. They leave out those values in every method where HSE06's hole didn't stay at the defect, and r²SCAN's lies over 0.2 eV above one that spread or went elsewhere. A formation energy has the Fermi level at the same method's conduction edge, counts O from ½O₂ at rest, and has Kumagai and Oba's correction for a charge's images. A level (q/q′) is the Fermi level at which those charges' lowest forms tie. Unless they say otherwise, levels are counted from the same method's conduction edge in the perfect cell, with its atoms at rest, so a positive one is in the band. The valence edge is that cell's highest filled level, and a level under it means that the holes would rather be in the band. Two charges' forms may lie at different places, and what is calculated from both then includes the energy of that move. A site that has no such form, as one that traps nothing, has no value. At 30 sites of ten such defects in three compositions, r²SCAN's search was repeated with up to twice the starts and other random shakes. Of their 55 forms, 51 kept their energy within 0.05 eV. The other four differed by 0.3 to 0.5 eV (20 to 35% of r²SCAN's mean gap), two each way, so a search can miss a lower form. In cells four times as large, relaxed again in r²SCAN at the lower cutoff and with no new search, 55 formation energies moved by 0.13 eV, and 39 levels by 0.12 (root mean squares; both about 9% of that gap). Those of charged added O, of two holes and of two trapped electrons moved by up to 0.5. At the same structures, 16 r²SCAN levels differed in VASP by 0.04 eV, and 47 formation energies by 0.08 (root mean squares; 3 and 6% of that gap). From each method's conduction edge, 27 two-electron levels of added O, and of N, F or Cl in an O's place, lay on average 0.60 eV higher in r²SCAN than in the RPA with G₀W₀'s edge, and 0.42 higher in HSE06 (20 and 14% of G₀W₀'s gap). DD-PBE0's and HISS's differed from the RPA's by 2 and 4% of it (root mean squares). No energy or level of this defect in an amorphous film was compared with a measurement, so those and their trends with composition are unchecked. We found no sound measured energy of a peroxide of In, Ga or Zn. In crystals, the enthalpies of making Li₂O₂, SrO₂ and BaO₂ from their metals' oxides and O₂ were compared with measured ones, at 298 K and with r²SCAN's harmonic modes. HSE06's were too high by 0.29 eV for each added O (a root mean square; 49% of their size), which misses our bar of 0.2 eV, DD-PBE0's by 49%, HISS's by 41% and r²SCAN's by 27%. HSE06's changes between metals were off by 17% of the measured changes, within our bar of 50%. HSE06's gap of amorphous InGaZnO₄ is 21% under measured ones, and DD-PBE0's and HISS's are 8 to 9% over."], "members": [{"member": "cell 1, site 132", "note": "Its charges' forms lie 5.3 Å apart.", "HSE06, relaxed": 2.41}, {"member": "cell 1, site 73", "note": "Its charges' forms lie 3.3 Å apart.", "r²SCAN": 0.67, "HSE06": 1.91, "DD-PBE0": 2.52, "HSE06, relaxed": 1.91}, {"member": "cell 2, site 115", "r²SCAN": 0.41, "HSE06": 1.77, "DD-PBE0": 2.39, "HSE06, relaxed": 1.63}, {"member": "cell 2, site 126", "note": "Its charges' forms lie 6.7 Å apart.", "r²SCAN": 0.19, "HSE06": 1.56, "DD-PBE0": 2.18, "HSE06, relaxed": 1.43}, {"member": "cell 3, site 109", "r²SCAN": 0.78, "HSE06": 1.92, "DD-PBE0": 2.5, "HSE06, relaxed": 1.96}, {"member": "cell 3, site 120", "note": "Its charges' forms lie 4.4 Å apart.", "r²SCAN": 0.77, "HSE06": 1.8, "DD-PBE0": 2.34, "HSE06, relaxed": 1.83}, {"member": "cell 4, site 107", "note": "Its charges' forms lie 5.5 Å apart.", "HSE06, relaxed": 2.19}, {"member": "cell 4, site 136", "note": "Its defect led to a lower form of the cell. Its charges' forms lie 2.3 Å apart.", "HSE06, relaxed": 1.25}, {"member": "cell 5, site 159", "r²SCAN": 1.4, "HSE06": 2.66, "DD-PBE0": 3.26, "HSE06, relaxed": 2.62}, {"member": "cell 5, site 81", "note": "Its charges' forms lie 5.8 Å apart. A form of it settled lower while its hops were searched.", "r²SCAN": 1.05, "HSE06": 2.26, "DD-PBE0": 2.84, "HSE06, relaxed": 2.27}, {"member": "cell 6, site 116", "note": "Its charges' forms lie 5.7 Å apart.", "r²SCAN": 0.65, "HSE06": 1.82, "DD-PBE0": 2.38, "HSE06, relaxed": 1.83}, {"member": "cell 6, site 156", "note": "Its charges' forms lie 4.8 Å apart.", "r²SCAN": 0.93, "HSE06": 2.19, "DD-PBE0": 2.79, "HSE06, relaxed": 2.19}, {"member": "cell 7, site 108", "note": "Its defect led to a lower form of the cell. Its charges' forms lie 6.0 Å apart.", "HSE06, relaxed": 1.32}, {"member": "cell 7, site 139", "r²SCAN": 0.67, "HSE06": 1.82, "DD-PBE0": 2.39, "HSE06, relaxed": 1.86}, {"member": "cell 8, site 133", "note": "Its charges' forms lie 3.2 Å apart.", "r²SCAN": -0.11, "HSE06": 1.34, "DD-PBE0": 1.99, "HSE06, relaxed": 1.33}, {"member": "cell 8, site 79", "note": "Its charges' forms lie 3.2 Å apart. A form of it settled lower while its hops were searched.", "r²SCAN": -0.15, "HSE06": 1.27, "DD-PBE0": 1.91, "HSE06, relaxed": 1.27}], "agreement": {"margin": 0.05, "all methods": {"on_each_member's_sign": {"agree": 10, "disagree": 2}, "on_each_pair's_order": {"agree": 49, "disagree": 8, "too_close_to_tell": 9}}, "r²SCAN against HSE06, relaxed": {"on_each_member's_sign": {"agree": 10, "disagree": 2}, "on_each_pair's_order": {"agree": 57, "disagree": 1, "too_close_to_tell": 8}, "mean_difference": -1.24, "mean_absolute_difference_as_percent_of_the_mean_size": 67.2, "mean_absolute_difference_in_changes_between_members_as_percent_of_their_mean_size": 23.6}, "HSE06 against HSE06, relaxed": {"on_each_member's_sign": {"agree": 12, "disagree": 0}, "on_each_pair's_order": {"agree": 58, "disagree": 0, "too_close_to_tell": 8}, "mean_difference": 0.0158, "mean_absolute_difference_as_percent_of_the_mean_size": 2.0, "mean_absolute_difference_in_changes_between_members_as_percent_of_their_mean_size": 13.5}, "DD-PBE0 against HSE06, relaxed": {"on_each_member's_sign": {"agree": 12, "disagree": 0}, "on_each_pair's_order": {"agree": 57, "disagree": 0, "too_close_to_tell": 9}, "mean_difference": 0.613, "mean_absolute_difference_as_percent_of_the_mean_size": 33.3, "mean_absolute_difference_in_changes_between_members_as_percent_of_their_mean_size": 20.4}}}, {"quantity": "the level (−1/−2) over the valence edge, in eV", "methods_and_checks": ["Plane-wave PAW DFT in our DFT code, in periodic amorphous cells of about 72 metal atoms that a learned potential quenched and r²SCAN relaxed. r²SCAN found the structures, and the hybrids are single points there. DD-PBE0 has 1/ε∞ of exact exchange, and HISS is a double range-separated hybrid. Each site is an O that was chosen at random, apart from its cell's others. \"HSE06, relaxed\" is no single point, but has each structure converged again in HSE06. At each charge DFT relaxed starting structures about the site. Where a first round of those gave a form of the wanted sort, with an even number of electrons, a learned potential proposed more. The lowest form of that sort was taken, which needn't be the lowest in the cell. Where hops were searched, it then settled, step by step, into any lower minimum that it reaches with its charge kept, either over less than 0.2 eV or, if that minimum is no hop away, by a way no higher than its lowest hop. The film wasn't annealed about it. At −2 the added O is an oxide ion like the rest, and is taken to be the one that is left over when all O are matched to the perfect film's sites by the least movement. At 0 two O are bonded, as a peroxide. The first starts lay within about 3.5 Å of the chosen O, and were followed wherever they relaxed to. The charge −1, which has one hole within 4.2 Å of the added O, was searched from their forms. A single hole counts as trapped if two atoms have at least 0.45 of its spin in r²SCAN, by Hirshfeld's moments. r²SCAN tends to spread a hole, and to distort the film too little about it. It may find none where a hybrid would, and the hybrids' single points may bind one too weakly. That, or a missed form, would make the correlation energy U too low. So a hole was also relaxed in HSE06 directly, with the metals pushed back from one O near the defect, and the spin set there. It began from r²SCAN's lowest minimum, or from the form with no hole, and r²SCAN's starts may include its result. In \"HSE06, relaxed\", levels and comparisons between sites take the lower of the two forms, unless that hole went over 4.2 Å away. Where it's over 0.1 eV the lower, those comparisons leave out the other methods' values that involve this charge, as a film's means always do. They leave out those values in every method where HSE06's hole didn't stay at the defect, and r²SCAN's lies over 0.2 eV above one that spread or went elsewhere. A formation energy has the Fermi level at the same method's conduction edge, counts O from ½O₂ at rest, and has Kumagai and Oba's correction for a charge's images. A level (q/q′) is the Fermi level at which those charges' lowest forms tie. Unless they say otherwise, levels are counted from the same method's conduction edge in the perfect cell, with its atoms at rest, so a positive one is in the band. The valence edge is that cell's highest filled level, and a level under it means that the holes would rather be in the band. Two charges' forms may lie at different places, and what is calculated from both then includes the energy of that move. A site that has no such form, as one that traps nothing, has no value. At 30 sites of ten such defects in three compositions, r²SCAN's search was repeated with up to twice the starts and other random shakes. Of their 55 forms, 51 kept their energy within 0.05 eV. The other four differed by 0.3 to 0.5 eV (20 to 35% of r²SCAN's mean gap), two each way, so a search can miss a lower form. In cells four times as large, relaxed again in r²SCAN at the lower cutoff and with no new search, 55 formation energies moved by 0.13 eV, and 39 levels by 0.12 (root mean squares; both about 9% of that gap). Those of charged added O, of two holes and of two trapped electrons moved by up to 0.5. At the same structures, 16 r²SCAN levels differed in VASP by 0.04 eV, and 47 formation energies by 0.08 (root mean squares; 3 and 6% of that gap). From each method's conduction edge, 27 two-electron levels of added O, and of N, F or Cl in an O's place, lay on average 0.60 eV higher in r²SCAN than in the RPA with G₀W₀'s edge, and 0.42 higher in HSE06 (20 and 14% of G₀W₀'s gap). DD-PBE0's and HISS's differed from the RPA's by 2 and 4% of it (root mean squares). No energy or level of this defect in an amorphous film was compared with a measurement, so those and their trends with composition are unchecked. We found no sound measured energy of a peroxide of In, Ga or Zn. In crystals, the enthalpies of making Li₂O₂, SrO₂ and BaO₂ from their metals' oxides and O₂ were compared with measured ones, at 298 K and with r²SCAN's harmonic modes. HSE06's were too high by 0.29 eV for each added O (a root mean square; 49% of their size), which misses our bar of 0.2 eV, DD-PBE0's by 49%, HISS's by 41% and r²SCAN's by 27%. HSE06's changes between metals were off by 17% of the measured changes, within our bar of 50%. HSE06's gap of amorphous InGaZnO₄ is 21% under measured ones, and DD-PBE0's and HISS's are 8 to 9% over."], "members": [{"member": "cell 1, site 132"}, {"member": "cell 1, site 73", "r²SCAN": 0.47, "HSE06": 1.27, "DD-PBE0": 1.83, "HSE06, relaxed": 1.32}, {"member": "cell 2, site 115", "note": "A form of it settled lower while its hops were searched.", "r²SCAN": 0.52, "HSE06": 0.97, "DD-PBE0": 1.46, "HSE06, relaxed": 1.13}, {"member": "cell 2, site 126", "r²SCAN": 0.52, "HSE06": 0.98, "DD-PBE0": 1.47, "HSE06, relaxed": 1.13}, {"member": "cell 3, site 109", "note": "Its charges' forms lie 2.7 Å apart.", "r²SCAN": 0.47, "HSE06": 1.14, "DD-PBE0": 1.68, "HSE06, relaxed": 1.17}, {"member": "cell 3, site 120", "r²SCAN": 0.55, "HSE06": 1.23, "DD-PBE0": 1.77, "HSE06, relaxed": 1.26}, {"member": "cell 4, site 107", "HSE06, relaxed": 1.0}, {"member": "cell 4, site 136", "note": "Its defect led to a lower form of the cell.", "HSE06, relaxed": 0.64}, {"member": "cell 5, site 159", "note": "Its charges' forms lie 3.5 Å apart.", "r²SCAN": 0.27, "HSE06": 0.9, "DD-PBE0": 1.42}, {"member": "cell 5, site 81", "r²SCAN": 0.57, "HSE06": 1.25, "DD-PBE0": 1.77, "HSE06, relaxed": 1.28}, {"member": "cell 6, site 116", "r²SCAN": 0.56, "HSE06": 1.33, "DD-PBE0": 1.9, "HSE06, relaxed": 1.35}, {"member": "cell 6, site 156", "note": "A form of it settled lower while its hops were searched.", "r²SCAN": 0.13, "HSE06": 0.84, "DD-PBE0": 1.4, "HSE06, relaxed": 0.87}, {"member": "cell 7, site 108", "note": "Its defect led to a lower form of the cell.", "HSE06, relaxed": 0.58}, {"member": "cell 7, site 139", "note": "Its charges' forms lie 7.1 Å apart. A form of it settled lower while its hops were searched.", "r²SCAN": -0.01, "HSE06": 0.81, "DD-PBE0": 1.41, "HSE06, relaxed": 0.85}, {"member": "cell 8, site 133", "r²SCAN": 0.48, "HSE06": 0.85, "DD-PBE0": 1.33, "HSE06, relaxed": 0.87}, {"member": "cell 8, site 79", "r²SCAN": 0.48, "HSE06": 0.85, "DD-PBE0": 1.33, "HSE06, relaxed": 0.87}]}, {"quantity": "the correlation energy U, which is the second electron's level less the first's, in eV", "methods_and_checks": ["Plane-wave PAW DFT in our DFT code, in periodic amorphous cells of about 72 metal atoms that a learned potential quenched and r²SCAN relaxed. r²SCAN found the structures, and the hybrids are single points there. DD-PBE0 has 1/ε∞ of exact exchange, and HISS is a double range-separated hybrid. Each site is an O that was chosen at random, apart from its cell's others. \"HSE06, relaxed\" is no single point, but has each structure converged again in HSE06. At each charge DFT relaxed starting structures about the site. Where a first round of those gave a form of the wanted sort, with an even number of electrons, a learned potential proposed more. The lowest form of that sort was taken, which needn't be the lowest in the cell. Where hops were searched, it then settled, step by step, into any lower minimum that it reaches with its charge kept, either over less than 0.2 eV or, if that minimum is no hop away, by a way no higher than its lowest hop. The film wasn't annealed about it. At −2 the added O is an oxide ion like the rest, and is taken to be the one that is left over when all O are matched to the perfect film's sites by the least movement. At 0 two O are bonded, as a peroxide. The first starts lay within about 3.5 Å of the chosen O, and were followed wherever they relaxed to. The charge −1, which has one hole within 4.2 Å of the added O, was searched from their forms. A single hole counts as trapped if two atoms have at least 0.45 of its spin in r²SCAN, by Hirshfeld's moments. r²SCAN tends to spread a hole, and to distort the film too little about it. It may find none where a hybrid would, and the hybrids' single points may bind one too weakly. That, or a missed form, would make the correlation energy U too low. So a hole was also relaxed in HSE06 directly, with the metals pushed back from one O near the defect, and the spin set there. It began from r²SCAN's lowest minimum, or from the form with no hole, and r²SCAN's starts may include its result. In \"HSE06, relaxed\", levels and comparisons between sites take the lower of the two forms, unless that hole went over 4.2 Å away. Where it's over 0.1 eV the lower, those comparisons leave out the other methods' values that involve this charge, as a film's means always do. They leave out those values in every method where HSE06's hole didn't stay at the defect, and r²SCAN's lies over 0.2 eV above one that spread or went elsewhere. A formation energy has the Fermi level at the same method's conduction edge, counts O from ½O₂ at rest, and has Kumagai and Oba's correction for a charge's images. A level (q/q′) is the Fermi level at which those charges' lowest forms tie. Unless they say otherwise, levels are counted from the same method's conduction edge in the perfect cell, with its atoms at rest, so a positive one is in the band. The valence edge is that cell's highest filled level, and a level under it means that the holes would rather be in the band. Two charges' forms may lie at different places, and what is calculated from both then includes the energy of that move. A site that has no such form, as one that traps nothing, has no value. At 30 sites of ten such defects in three compositions, r²SCAN's search was repeated with up to twice the starts and other random shakes. Of their 55 forms, 51 kept their energy within 0.05 eV. The other four differed by 0.3 to 0.5 eV (20 to 35% of r²SCAN's mean gap), two each way, so a search can miss a lower form. In cells four times as large, relaxed again in r²SCAN at the lower cutoff and with no new search, 55 formation energies moved by 0.13 eV, and 39 levels by 0.12 (root mean squares; both about 9% of that gap). Those of charged added O, of two holes and of two trapped electrons moved by up to 0.5. At the same structures, 16 r²SCAN levels differed in VASP by 0.04 eV, and 47 formation energies by 0.08 (root mean squares; 3 and 6% of that gap). From each method's conduction edge, 27 two-electron levels of added O, and of N, F or Cl in an O's place, lay on average 0.60 eV higher in r²SCAN than in the RPA with G₀W₀'s edge, and 0.42 higher in HSE06 (20 and 14% of G₀W₀'s gap). DD-PBE0's and HISS's differed from the RPA's by 2 and 4% of it (root mean squares). No energy or level of this defect in an amorphous film was compared with a measurement, so those and their trends with composition are unchecked. We found no sound measured energy of a peroxide of In, Ga or Zn. In crystals, the enthalpies of making Li₂O₂, SrO₂ and BaO₂ from their metals' oxides and O₂ were compared with measured ones, at 298 K and with r²SCAN's harmonic modes. HSE06's were too high by 0.29 eV for each added O (a root mean square; 49% of their size), which misses our bar of 0.2 eV, DD-PBE0's by 49%, HISS's by 41% and r²SCAN's by 27%. HSE06's changes between metals were off by 17% of the measured changes, within our bar of 50%. HSE06's gap of amorphous InGaZnO₄ is 21% under measured ones, and DD-PBE0's and HISS's are 8 to 9% over."], "members": [{"member": "cell 1, site 132", "note": "Its charges' forms lie up to 5.3 Å apart.", "HSE06, relaxed": -1.33}, {"member": "cell 1, site 73", "note": "Its charges' forms lie up to 3.3 Å apart.", "r²SCAN": -0.2, "HSE06": -0.64, "DD-PBE0": -0.69, "HSE06, relaxed": -0.59}, {"member": "cell 2, site 115", "note": "Its charges' forms lie up to 2.1 Å apart. A form of it settled lower while its hops were searched.", "r²SCAN": 0.11, "HSE06": -0.8, "DD-PBE0": -0.93, "HSE06, relaxed": -0.5}, {"member": "cell 2, site 126", "note": "Its charges' forms lie up to 6.7 Å apart.", "r²SCAN": 0.33, "HSE06": -0.57, "DD-PBE0": -0.7, "HSE06, relaxed": -0.3}, {"member": "cell 3, site 109", "note": "Its charges' forms lie up to 2.7 Å apart.", "r²SCAN": -0.32, "HSE06": -0.78, "DD-PBE0": -0.82, "HSE06, relaxed": -0.79}, {"member": "cell 3, site 120", "note": "Its charges' forms lie up to 4.4 Å apart.", "r²SCAN": -0.22, "HSE06": -0.58, "DD-PBE0": -0.57, "HSE06, relaxed": -0.57}, {"member": "cell 4, site 107", "note": "Its charges' forms lie up to 5.5 Å apart.", "HSE06, relaxed": -1.19}, {"member": "cell 4, site 136", "note": "Its defect led to a lower form of the cell. Its charges' forms lie up to 2.3 Å apart.", "HSE06, relaxed": -0.62}, {"member": "cell 5, site 159", "note": "Its charges' forms lie up to 3.5 Å apart.", "r²SCAN": -1.12, "HSE06": -1.75, "DD-PBE0": -1.85}, {"member": "cell 5, site 81", "note": "Its charges' forms lie up to 5.8 Å apart. A form of it settled lower while its hops were searched.", "r²SCAN": -0.48, "HSE06": -1.02, "HSE06, relaxed": -0.98}, {"member": "cell 6, site 116", "note": "Its charges' forms lie up to 5.7 Å apart.", "r²SCAN": -0.08, "DD-PBE0": -0.48, "HSE06, relaxed": -0.48}, {"member": "cell 6, site 156", "note": "Its charges' forms lie up to 4.8 Å apart. A form of it settled lower while its hops were searched.", "r²SCAN": -0.8, "HSE06": -1.35, "DD-PBE0": -1.38, "HSE06, relaxed": -1.32}, {"member": "cell 7, site 108", "note": "Its defect led to a lower form of the cell. Its charges' forms lie up to 6.0 Å apart.", "HSE06, relaxed": -0.74}, {"member": "cell 7, site 139", "note": "Its charges' forms lie up to 7.1 Å apart. A form of it settled lower while its hops were searched.", "r²SCAN": -0.67, "HSE06": -1.01, "HSE06, relaxed": -1.0}, {"member": "cell 8, site 133", "note": "Its charges' forms lie up to 3.2 Å apart.", "r²SCAN": 0.59, "DD-PBE0": -0.66, "HSE06, relaxed": -0.47}, {"member": "cell 8, site 79", "note": "Its charges' forms lie up to 3.2 Å apart. A form of it settled lower while its hops were searched.", "r²SCAN": 0.63, "HSE06": -0.42, "DD-PBE0": -0.58, "HSE06, relaxed": -0.4}]}, {"quantity": "the formation energy at charge 0, in eV", "methods_and_checks": ["Plane-wave PAW DFT in our DFT code, in periodic amorphous cells of about 72 metal atoms that a learned potential quenched and r²SCAN relaxed. r²SCAN found the structures, and the hybrids are single points there. DD-PBE0 has 1/ε∞ of exact exchange, and HISS is a double range-separated hybrid. Each site is an O that was chosen at random, apart from its cell's others. \"HSE06, relaxed\" is no single point, but has each structure converged again in HSE06. At each charge DFT relaxed starting structures about the site. Where a first round of those gave a form of the wanted sort, with an even number of electrons, a learned potential proposed more. The lowest form of that sort was taken, which needn't be the lowest in the cell. Where hops were searched, it then settled, step by step, into any lower minimum that it reaches with its charge kept, either over less than 0.2 eV or, if that minimum is no hop away, by a way no higher than its lowest hop. The film wasn't annealed about it. At −2 the added O is an oxide ion like the rest, and is taken to be the one that is left over when all O are matched to the perfect film's sites by the least movement. At 0 two O are bonded, as a peroxide. The first starts lay within about 3.5 Å of the chosen O, and were followed wherever they relaxed to. The charge −1, which has one hole within 4.2 Å of the added O, was searched from their forms. A single hole counts as trapped if two atoms have at least 0.45 of its spin in r²SCAN, by Hirshfeld's moments. r²SCAN tends to spread a hole, and to distort the film too little about it. It may find none where a hybrid would, and the hybrids' single points may bind one too weakly. That, or a missed form, would make the correlation energy U too low. So a hole was also relaxed in HSE06 directly, with the metals pushed back from one O near the defect, and the spin set there. It began from r²SCAN's lowest minimum, or from the form with no hole, and r²SCAN's starts may include its result. In \"HSE06, relaxed\", levels and comparisons between sites take the lower of the two forms, unless that hole went over 4.2 Å away. Where it's over 0.1 eV the lower, those comparisons leave out the other methods' values that involve this charge, as a film's means always do. They leave out those values in every method where HSE06's hole didn't stay at the defect, and r²SCAN's lies over 0.2 eV above one that spread or went elsewhere. A formation energy has the Fermi level at the same method's conduction edge, counts O from ½O₂ at rest, and has Kumagai and Oba's correction for a charge's images. A level (q/q′) is the Fermi level at which those charges' lowest forms tie. Unless they say otherwise, levels are counted from the same method's conduction edge in the perfect cell, with its atoms at rest, so a positive one is in the band. The valence edge is that cell's highest filled level, and a level under it means that the holes would rather be in the band. Two charges' forms may lie at different places, and what is calculated from both then includes the energy of that move. A site that has no such form, as one that traps nothing, has no value. At 30 sites of ten such defects in three compositions, r²SCAN's search was repeated with up to twice the starts and other random shakes. Of their 55 forms, 51 kept their energy within 0.05 eV. The other four differed by 0.3 to 0.5 eV (20 to 35% of r²SCAN's mean gap), two each way, so a search can miss a lower form. In cells four times as large, relaxed again in r²SCAN at the lower cutoff and with no new search, 55 formation energies moved by 0.13 eV, and 39 levels by 0.12 (root mean squares; both about 9% of that gap). Those of charged added O, of two holes and of two trapped electrons moved by up to 0.5. At the same structures, 16 r²SCAN levels differed in VASP by 0.04 eV, and 47 formation energies by 0.08 (root mean squares; 3 and 6% of that gap). From each method's conduction edge, 27 two-electron levels of added O, and of N, F or Cl in an O's place, lay on average 0.60 eV higher in r²SCAN than in the RPA with G₀W₀'s edge, and 0.42 higher in HSE06 (20 and 14% of G₀W₀'s gap). DD-PBE0's and HISS's differed from the RPA's by 2 and 4% of it (root mean squares). No energy or level of this defect in an amorphous film was compared with a measurement, so those and their trends with composition are unchecked. We found no sound measured energy of a peroxide of In, Ga or Zn. In crystals, the enthalpies of making Li₂O₂, SrO₂ and BaO₂ from their metals' oxides and O₂ were compared with measured ones, at 298 K and with r²SCAN's harmonic modes. HSE06's were too high by 0.29 eV for each added O (a root mean square; 49% of their size), which misses our bar of 0.2 eV, DD-PBE0's by 49%, HISS's by 41% and r²SCAN's by 27%. HSE06's changes between metals were off by 17% of the measured changes, within our bar of 50%. HSE06's gap of amorphous InGaZnO₄ is 21% under measured ones, and DD-PBE0's and HISS's are 8 to 9% over."], "members": [{"member": "cell 1, site 132", "r²SCAN": 0.47, "HSE06": 0.73, "DD-PBE0": 0.76, "HSE06, relaxed": 0.71}, {"member": "cell 1, site 73", "r²SCAN": 0.38, "HSE06": 0.55, "DD-PBE0": 0.52, "HSE06, relaxed": 0.54}, {"member": "cell 2, site 115", "r²SCAN": 0.68, "HSE06": 0.86, "DD-PBE0": 0.85, "HSE06, relaxed": 0.85}, {"member": "cell 2, site 126", "r²SCAN": 0.89, "HSE06": 1.06, "DD-PBE0": 1.04, "HSE06, relaxed": 1.05}, {"member": "cell 3, site 109", "r²SCAN": 0.93, "HSE06": 1.21, "DD-PBE0": 1.21, "HSE06, relaxed": 1.2}, {"member": "cell 3, site 120", "r²SCAN": 0.93, "HSE06": 1.21, "DD-PBE0": 1.21, "HSE06, relaxed": 1.2}, {"member": "cell 4, site 107", "r²SCAN": 0.46, "HSE06": 0.68, "DD-PBE0": 0.69, "HSE06, relaxed": 0.67}, {"member": "cell 4, site 136", "note": "Its defect led to a lower form of the cell.", "r²SCAN": 0.93, "HSE06": 1.1}, {"member": "cell 5, site 159", "r²SCAN": 0.78, "HSE06": 0.96, "DD-PBE0": 0.95, "HSE06, relaxed": 0.95}, {"member": "cell 5, site 81", "note": "A form of it settled lower while its hops were searched.", "r²SCAN": 0.65, "HSE06": 0.84, "DD-PBE0": 0.84, "HSE06, relaxed": 0.82}, {"member": "cell 6, site 116", "r²SCAN": 0.95, "HSE06": 1.15, "DD-PBE0": 1.15, "HSE06, relaxed": 1.14}, {"member": "cell 6, site 156", "r²SCAN": 0.65, "HSE06": 0.79, "DD-PBE0": 0.76, "HSE06, relaxed": 0.78}, {"member": "cell 7, site 108", "note": "Its defect led to a lower form of the cell.", "r²SCAN": 0.9}, {"member": "cell 7, site 139", "r²SCAN": 0.86, "HSE06, relaxed": 1.05}, {"member": "cell 8, site 133", "r²SCAN": 0.77, "HSE06": 0.97, "DD-PBE0": 0.96, "HSE06, relaxed": 0.96}, {"member": "cell 8, site 79", "note": "A form of it settled lower while its hops were searched.", "r²SCAN": 0.81, "HSE06": 1.04, "DD-PBE0": 1.03, "HSE06, relaxed": 1.02}]}, {"quantity": "the formation energy at charge −1, in eV", "methods_and_checks": ["Plane-wave PAW DFT in our DFT code, in periodic amorphous cells of about 72 metal atoms that a learned potential quenched and r²SCAN relaxed. r²SCAN found the structures, and the hybrids are single points there. DD-PBE0 has 1/ε∞ of exact exchange, and HISS is a double range-separated hybrid. Each site is an O that was chosen at random, apart from its cell's others. \"HSE06, relaxed\" is no single point, but has each structure converged again in HSE06. At each charge DFT relaxed starting structures about the site. Where a first round of those gave a form of the wanted sort, with an even number of electrons, a learned potential proposed more. The lowest form of that sort was taken, which needn't be the lowest in the cell. Where hops were searched, it then settled, step by step, into any lower minimum that it reaches with its charge kept, either over less than 0.2 eV or, if that minimum is no hop away, by a way no higher than its lowest hop. The film wasn't annealed about it. At −2 the added O is an oxide ion like the rest, and is taken to be the one that is left over when all O are matched to the perfect film's sites by the least movement. At 0 two O are bonded, as a peroxide. The first starts lay within about 3.5 Å of the chosen O, and were followed wherever they relaxed to. The charge −1, which has one hole within 4.2 Å of the added O, was searched from their forms. A single hole counts as trapped if two atoms have at least 0.45 of its spin in r²SCAN, by Hirshfeld's moments. r²SCAN tends to spread a hole, and to distort the film too little about it. It may find none where a hybrid would, and the hybrids' single points may bind one too weakly. That, or a missed form, would make the correlation energy U too low. So a hole was also relaxed in HSE06 directly, with the metals pushed back from one O near the defect, and the spin set there. It began from r²SCAN's lowest minimum, or from the form with no hole, and r²SCAN's starts may include its result. In \"HSE06, relaxed\", levels and comparisons between sites take the lower of the two forms, unless that hole went over 4.2 Å away. Where it's over 0.1 eV the lower, those comparisons leave out the other methods' values that involve this charge, as a film's means always do. They leave out those values in every method where HSE06's hole didn't stay at the defect, and r²SCAN's lies over 0.2 eV above one that spread or went elsewhere. A formation energy has the Fermi level at the same method's conduction edge, counts O from ½O₂ at rest, and has Kumagai and Oba's correction for a charge's images. A level (q/q′) is the Fermi level at which those charges' lowest forms tie. Unless they say otherwise, levels are counted from the same method's conduction edge in the perfect cell, with its atoms at rest, so a positive one is in the band. The valence edge is that cell's highest filled level, and a level under it means that the holes would rather be in the band. Two charges' forms may lie at different places, and what is calculated from both then includes the energy of that move. A site that has no such form, as one that traps nothing, has no value. At 30 sites of ten such defects in three compositions, r²SCAN's search was repeated with up to twice the starts and other random shakes. Of their 55 forms, 51 kept their energy within 0.05 eV. The other four differed by 0.3 to 0.5 eV (20 to 35% of r²SCAN's mean gap), two each way, so a search can miss a lower form. In cells four times as large, relaxed again in r²SCAN at the lower cutoff and with no new search, 55 formation energies moved by 0.13 eV, and 39 levels by 0.12 (root mean squares; both about 9% of that gap). Those of charged added O, of two holes and of two trapped electrons moved by up to 0.5. At the same structures, 16 r²SCAN levels differed in VASP by 0.04 eV, and 47 formation energies by 0.08 (root mean squares; 3 and 6% of that gap). From each method's conduction edge, 27 two-electron levels of added O, and of N, F or Cl in an O's place, lay on average 0.60 eV higher in r²SCAN than in the RPA with G₀W₀'s edge, and 0.42 higher in HSE06 (20 and 14% of G₀W₀'s gap). DD-PBE0's and HISS's differed from the RPA's by 2 and 4% of it (root mean squares). No energy or level of this defect in an amorphous film was compared with a measurement, so those and their trends with composition are unchecked. We found no sound measured energy of a peroxide of In, Ga or Zn. In crystals, the enthalpies of making Li₂O₂, SrO₂ and BaO₂ from their metals' oxides and O₂ were compared with measured ones, at 298 K and with r²SCAN's harmonic modes. HSE06's were too high by 0.29 eV for each added O (a root mean square; 49% of their size), which misses our bar of 0.2 eV, DD-PBE0's by 49%, HISS's by 41% and r²SCAN's by 27%. HSE06's changes between metals were off by 17% of the measured changes, within our bar of 50%. HSE06's gap of amorphous InGaZnO₄ is 21% under measured ones, and DD-PBE0's and HISS's are 8 to 9% over."], "members": [{"member": "cell 1, site 132", "note": "Its own metals are InGaZn.", "HSE06, relaxed": 0.55}, {"member": "cell 1, site 73", "note": "Its own metals are In3.", "r²SCAN": -0.3, "HSE06": -0.05, "DD-PBE0": -0.45, "HSE06, relaxed": -0.12}, {"member": "cell 2, site 115", "note": "Its own metals are Zn4.", "r²SCAN": -0.27, "HSE06": 0.17, "DD-PBE0": -0.22, "HSE06, relaxed": -0.02}, {"member": "cell 2, site 126", "note": "Its own metals are Zn4.", "r²SCAN": -0.27, "HSE06": 0.15, "DD-PBE0": -0.24, "HSE06, relaxed": -0.02}, {"member": "cell 3, site 109", "note": "Its own metals are InGaZn.", "r²SCAN": 0.43, "HSE06": 0.73, "DD-PBE0": 0.33, "HSE06, relaxed": 0.7}, {"member": "cell 3, site 120", "note": "Its own metals are InGaZn2.", "r²SCAN": 0.41, "HSE06": 0.61, "DD-PBE0": 0.17, "HSE06, relaxed": 0.57}, {"member": "cell 4, site 107", "note": "Its own metals are InGaZn.", "HSE06, relaxed": 0.3}, {"member": "cell 4, site 136", "note": "Its own metals are InGa. Its defect led to a lower form of the cell.", "HSE06, relaxed": -0.18}, {"member": "cell 5, site 159", "note": "Its own metals are InGa2Zn.", "r²SCAN": 0.74, "HSE06": 1.06, "DD-PBE0": 0.67, "HSE06, relaxed": 0.98}, {"member": "cell 5, site 81", "note": "Its own metals are InGaZn.", "r²SCAN": 0.28, "HSE06": 0.54, "DD-PBE0": 0.13}, {"member": "cell 6, site 116", "note": "Its own metals are InZn2.", "r²SCAN": 0.22, "HSE06": 0.46, "DD-PBE0": 0.03, "HSE06, relaxed": 0.42}, {"member": "cell 6, site 156", "note": "Its own metals are GaZn2.", "r²SCAN": 0.21, "HSE06": 0.47, "DD-PBE0": 0.05, "HSE06, relaxed": 0.42}, {"member": "cell 7, site 108", "note": "Its own metals are Ga2Zn2. Its defect led to a lower form of the cell.", "HSE06, relaxed": 0.03}, {"member": "cell 7, site 139", "note": "Its own metals are Ga2.", "r²SCAN": 0.12, "HSE06": 0.32, "DD-PBE0": -0.1, "HSE06, relaxed": 0.28}, {"member": "cell 8, site 133", "note": "Its own metals are Ga2Zn2.", "r²SCAN": -0.66, "HSE06": -0.12, "DD-PBE0": -0.47, "HSE06, relaxed": -0.17}, {"member": "cell 8, site 79", "note": "Its own metals are Ga2Zn2.", "r²SCAN": -0.66, "HSE06": -0.12, "DD-PBE0": -0.47, "HSE06, relaxed": -0.17}]}, {"quantity": "the formation energy at charge −2, in eV", "methods_and_checks": ["Plane-wave PAW DFT in our DFT code, in periodic amorphous cells of about 72 metal atoms that a learned potential quenched and r²SCAN relaxed. r²SCAN found the structures, and the hybrids are single points there. DD-PBE0 has 1/ε∞ of exact exchange, and HISS is a double range-separated hybrid. Each site is an O that was chosen at random, apart from its cell's others. \"HSE06, relaxed\" is no single point, but has each structure converged again in HSE06. At each charge DFT relaxed starting structures about the site. Where a first round of those gave a form of the wanted sort, with an even number of electrons, a learned potential proposed more. The lowest form of that sort was taken, which needn't be the lowest in the cell. Where hops were searched, it then settled, step by step, into any lower minimum that it reaches with its charge kept, either over less than 0.2 eV or, if that minimum is no hop away, by a way no higher than its lowest hop. The film wasn't annealed about it. At −2 the added O is an oxide ion like the rest, and is taken to be the one that is left over when all O are matched to the perfect film's sites by the least movement. At 0 two O are bonded, as a peroxide. The first starts lay within about 3.5 Å of the chosen O, and were followed wherever they relaxed to. The charge −1, which has one hole within 4.2 Å of the added O, was searched from their forms. A single hole counts as trapped if two atoms have at least 0.45 of its spin in r²SCAN, by Hirshfeld's moments. r²SCAN tends to spread a hole, and to distort the film too little about it. It may find none where a hybrid would, and the hybrids' single points may bind one too weakly. That, or a missed form, would make the correlation energy U too low. So a hole was also relaxed in HSE06 directly, with the metals pushed back from one O near the defect, and the spin set there. It began from r²SCAN's lowest minimum, or from the form with no hole, and r²SCAN's starts may include its result. In \"HSE06, relaxed\", levels and comparisons between sites take the lower of the two forms, unless that hole went over 4.2 Å away. Where it's over 0.1 eV the lower, those comparisons leave out the other methods' values that involve this charge, as a film's means always do. They leave out those values in every method where HSE06's hole didn't stay at the defect, and r²SCAN's lies over 0.2 eV above one that spread or went elsewhere. A formation energy has the Fermi level at the same method's conduction edge, counts O from ½O₂ at rest, and has Kumagai and Oba's correction for a charge's images. A level (q/q′) is the Fermi level at which those charges' lowest forms tie. Unless they say otherwise, levels are counted from the same method's conduction edge in the perfect cell, with its atoms at rest, so a positive one is in the band. The valence edge is that cell's highest filled level, and a level under it means that the holes would rather be in the band. Two charges' forms may lie at different places, and what is calculated from both then includes the energy of that move. A site that has no such form, as one that traps nothing, has no value. At 30 sites of ten such defects in three compositions, r²SCAN's search was repeated with up to twice the starts and other random shakes. Of their 55 forms, 51 kept their energy within 0.05 eV. The other four differed by 0.3 to 0.5 eV (20 to 35% of r²SCAN's mean gap), two each way, so a search can miss a lower form. In cells four times as large, relaxed again in r²SCAN at the lower cutoff and with no new search, 55 formation energies moved by 0.13 eV, and 39 levels by 0.12 (root mean squares; both about 9% of that gap). Those of charged added O, of two holes and of two trapped electrons moved by up to 0.5. At the same structures, 16 r²SCAN levels differed in VASP by 0.04 eV, and 47 formation energies by 0.08 (root mean squares; 3 and 6% of that gap). From each method's conduction edge, 27 two-electron levels of added O, and of N, F or Cl in an O's place, lay on average 0.60 eV higher in r²SCAN than in the RPA with G₀W₀'s edge, and 0.42 higher in HSE06 (20 and 14% of G₀W₀'s gap). DD-PBE0's and HISS's differed from the RPA's by 2 and 4% of it (root mean squares). No energy or level of this defect in an amorphous film was compared with a measurement, so those and their trends with composition are unchecked. We found no sound measured energy of a peroxide of In, Ga or Zn. In crystals, the enthalpies of making Li₂O₂, SrO₂ and BaO₂ from their metals' oxides and O₂ were compared with measured ones, at 298 K and with r²SCAN's harmonic modes. HSE06's were too high by 0.29 eV for each added O (a root mean square; 49% of their size), which misses our bar of 0.2 eV, DD-PBE0's by 49%, HISS's by 41% and r²SCAN's by 27%. HSE06's changes between metals were off by 17% of the measured changes, within our bar of 50%. HSE06's gap of amorphous InGaZnO₄ is 21% under measured ones, and DD-PBE0's and HISS's are 8 to 9% over."], "members": [{"member": "cell 1, site 132", "note": "Its own metals are InGaZn.", "r²SCAN": -0.68, "HSE06": -0.86, "DD-PBE0": -1.71, "HSE06, relaxed": -0.94}, {"member": "cell 1, site 73", "note": "Its own metals are In3.", "r²SCAN": -1.18, "HSE06": -1.29, "DD-PBE0": -2.12, "HSE06, relaxed": -1.37}, {"member": "cell 2, site 115", "note": "Its own metals are InZn3. A form of it settled lower while its hops were searched.", "r²SCAN": -1.11, "HSE06": -1.33, "DD-PBE0": -2.21, "HSE06, relaxed": -1.39}, {"member": "cell 2, site 126", "note": "Its own metals are InZn3.", "r²SCAN": -1.1, "HSE06": -1.33, "DD-PBE0": -2.21, "HSE06, relaxed": -1.39}, {"member": "cell 3, site 109", "note": "Its own metals are InGaZn2.", "r²SCAN": -0.39, "HSE06": -0.53, "DD-PBE0": -1.38, "HSE06, relaxed": -0.59}, {"member": "cell 3, site 120", "note": "Its own metals are InGaZn2.", "r²SCAN": -0.32, "HSE06": -0.56, "DD-PBE0": -1.45, "HSE06, relaxed": -0.62}, {"member": "cell 4, site 107", "note": "Its own metals are InGaZn.", "r²SCAN": -1.05, "HSE06": -1.2, "DD-PBE0": -2.04, "HSE06, relaxed": -1.27}, {"member": "cell 4, site 136", "note": "Its own metals are In2Ga. Its defect led to a lower form of the cell.", "r²SCAN": -1.69, "HSE06": -1.99, "DD-PBE0": -2.89, "HSE06, relaxed": -2.05}, {"member": "cell 5, site 159", "note": "Its own metals are InGaZn2.", "r²SCAN": -0.41, "HSE06": -0.6, "DD-PBE0": -1.47}, {"member": "cell 5, site 81", "note": "Its own metals are InGaZn.", "r²SCAN": -0.58, "HSE06": -0.78, "DD-PBE0": -1.64, "HSE06, relaxed": -0.82}, {"member": "cell 6, site 116", "note": "Its own metals are InZn3.", "r²SCAN": -0.59, "HSE06": -0.71, "DD-PBE0": -1.57, "HSE06, relaxed": -0.78}, {"member": "cell 6, site 156", "note": "Its own metals are GaZn2. A form of it settled lower while its hops were searched.", "r²SCAN": -1.04, "HSE06": -1.2, "DD-PBE0": -2.04, "HSE06, relaxed": -1.26}, {"member": "cell 7, site 108", "note": "Its own metals are Ga2Zn2. Its defect led to a lower form of the cell.", "r²SCAN": -1.54, "HSE06": -1.7, "DD-PBE0": -2.54, "HSE06, relaxed": -1.75}, {"member": "cell 7, site 139", "note": "Its own metals are Ga2Zn2. A form of it settled lower while its hops were searched.", "r²SCAN": -1.29, "HSE06": -1.45, "DD-PBE0": -2.27, "HSE06, relaxed": -1.51}, {"member": "cell 8, site 133", "note": "Its own metals are Ga2Zn2.", "r²SCAN": -1.5, "HSE06": -1.7, "DD-PBE0": -2.55, "HSE06, relaxed": -1.76}, {"member": "cell 8, site 79", "note": "Its own metals are Ga2Zn2.", "r²SCAN": -1.5, "HSE06": -1.69, "DD-PBE0": -2.55, "HSE06, relaxed": -1.76}], "agreement": {"margin": 0.05, "all methods": {"on_each_member's_sign": {"agree": 16, "disagree": 0}, "on_each_pair's_order": {"agree": 98, "disagree": 7, "too_close_to_tell": 15}}, "HSE06 against r²SCAN": {"on_each_member's_sign": {"agree": 16, "disagree": 0}, "on_each_pair's_order": {"agree": 108, "disagree": 0, "too_close_to_tell": 12}, "mean_difference": -0.184, "mean_absolute_difference_as_percent_of_the_mean_size": 18.5, "mean_absolute_difference_in_changes_between_members_as_percent_of_their_mean_size": 10.4}, "DD-PBE0 against r²SCAN": {"on_each_member's_sign": {"agree": 16, "disagree": 0}, "on_each_pair's_order": {"agree": 108, "disagree": 3, "too_close_to_tell": 9}, "mean_difference": -1.04, "mean_absolute_difference_as_percent_of_the_mean_size": 104.4, "mean_absolute_difference_in_changes_between_members_as_percent_of_their_mean_size": 14.6}, "HSE06, relaxed against r²SCAN": {"on_each_member's_sign": {"agree": 15, "disagree": 0}, "on_each_pair's_order": {"agree": 95, "disagree": 0, "too_close_to_tell": 10}, "mean_difference": -0.247, "mean_absolute_difference_as_percent_of_the_mean_size": 23.8, "mean_absolute_difference_in_changes_between_members_as_percent_of_their_mean_size": 10.5}}}]}